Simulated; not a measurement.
{"title": "Diffusion of Ag through Ni₂Si, by Ni vacancies", "series": ["Ag in silicides, on a metal's site", "Guests in Ni₂Si, on the Ni site"], "method": "Plane-wave PAW DFT in our DFT code, in a neutral periodic cell of the ideal crystal, of fixed size, at 0 K, with no zero-point energy or spin–orbit coupling. The learned potential PET-OMat-S 1.0 proposed starting structures, and gives none of the values. r²SCAN relaxed them with quicker settings: a 2×2×2 k-mesh, a smearing of 0.2 eV, coarser grids, larger cores for a host's late metals, and plane waves that fade out around 390 eV. r²SCAN's energies are single points at those structures, on a 7×7×6 mesh (interpolated from a coarser one) with that cutoff at 510 eV and a search for lower electronic and magnetic states, and are extrapolated from a smearing of 0.1 eV to none. PBEsol, RPBE and optB86b-vdW gave single points on the coarse mesh, with spin only where r²SCAN has moments and with those structures stretched to each one's own lattice, and take r²SCAN's correction for the mesh.", "search": "The potential found 48 forms and tried 109 paths between them. r²SCAN then made 35 relaxations, screened the saddles that could matter by single points, and made 18 climbing-image elastic bands, from bent starts. No saddle's vibrations were calculated. The search allows one vacancy, within 4.6 Å of the guest, and at most one host atom on a wrong site, so it leaves out clusters of vacancies. This is diffusion through the perfect lattice, while in a real film grain boundaries are often much faster.", "definitions": "The migration barrier is the highest saddle of the lowest path found on which the guest can travel without end, over the defect's lowest form. The pair has to travel as a whole, so the vacancy must also get round the guest, or leave it and come back. A binding energy is positive where the two attract. The activation energies are the highest saddle over the lone guest on its site, with and without the cost of making the vacancy, and hold at low temperature while few guests are paired. But where a vacancy costs less than the binding energy, most guests on these sites are paired in equilibrium, so the one with equilibrium vacancies counts from the pair, and equals the migration barrier. Clusters aren't allowed for. A guest that prefers another sort of site has to pay that difference too. A removed host atom goes to a reservoir at either of two limits. Each is where the host meets that pure element (face-centred cubic Ni; diamond-cubic Si) or, if that comes first, where the other element's vacancies cost nothing. Each method has its own limits, which are named as in r²SCAN. These are outer bounds, which ignore antisites, the host's other compounds and any that the guest would form. A relaxation volume is by how much the defect would swell the crystal at a fixed shape (which the bulk modulus also assumes), and directions are on the conventional cell's three axes.", "known_errors": "Against measurements, the main method's activation energies with equilibrium vacancies, taken at a pure element's chemical potential or midway between the two and not at these records' narrower limits, were 51% off on average (2.25 eV, and at worst 101% too high, for Mo in MoSi₂) for 10 cases in TiC, ZrC, NbC, NiAl, MoSi₂, TiSi₂, CoSi₂ and TiN, and 9 were too high. That misses our mark for the values. The other functionals erred alike. The cell's size and the search's limits explain a part. The rest, which wasn't tested, is probably that real samples are off stoichiometry, and diffuse by clusters of defects or along boundaries. So diffusion in a real film may be many decades faster. The barrier wasn't checked apart from the other terms. In tests, a final mesh 1.6 times as dense moved 9 barriers by 0.01 eV on average (0.4% of their size, and 0.03 eV at most), and 21 vacancies' formation energies by 0.03 eV on average (1.4% of their size, and 0.13 eV at most). Cells of twice the size moved 14 barriers by 0.09 eV on average (3.0% of their size, and 0.39 eV at most), and 12 vacancies' formation energies by 0.07 eV on average (2.3% of their size, and 0.29 eV at most). VASP in our DFT code's place moved 7 barriers by 0.01 eV on average (0.3% of their size, and 0.02 eV at most), and 4 vacancies' formation energies by 0.01 eV on average (0.3% of their size, and 0.02 eV at most). The search can miss a lower path or form. Of 53 routes that a test searched again, twice as hard and with other potentials, 4 ended with a saddle or a resting form over 0.1 eV lower, and 2 with one that much higher, by up to 23% of the barrier. Binding energies are less sure in proportion. The denser mesh moved 7 of them by 0.03 eV on average (9% of their size, and 0.06 eV at most), and the larger cells moved 10 by 0.04 eV (10%, and 0.14 eV at most).", "host": {"name": "Ni₂Si", "structure": "Co₂Si type", "space_group": "Pnma (62)", "r²SCAN lattice constants, Å": [4.93, 3.698, 7.01], "r²SCAN bulk modulus, GPa": 219, "supercell": "96 sites, at least 10.19 Å from their images", "formation energy, eV per atom": {"r²SCAN": -0.53, "PBEsol": -0.62, "RPBE": -0.51, "optB86b-vdW": -0.54}, "r²SCAN mean Bader charges, e": {"Ni": -0.28, "Si": 0.56}, "r²SCAN chemical potentials, in eV from the pure elements'": {"Ni-rich": {"Ni": 0.0, "Si": -1.58}, "Si-rich": {"Ni": -0.79, "Si": 0.0}}}, "values": {"migration barrier, eV": {"r²SCAN": 1.3, "PBEsol": 1.31, "RPBE": 1.1, "optB86b-vdW": 1.22}, "vacancy's formation energy, eV": {"against pure Ni": {"r²SCAN": 1.15, "PBEsol": 1.26, "RPBE": 1.13, "optB86b-vdW": 1.16}, "Ni-rich": {"r²SCAN": 1.15, "PBEsol": 1.26, "RPBE": 1.13, "optB86b-vdW": 1.16}, "Si-rich": {"r²SCAN": 0.36, "PBEsol": 0.32, "RPBE": 0.36, "optB86b-vdW": 0.36}}, "activation energy with equilibrium vacancies, eV": {"Ni-rich": {"r²SCAN": 2.21, "PBEsol": 2.34, "RPBE": 2.03, "optB86b-vdW": 2.17}, "Si-rich": {"r²SCAN": 1.42, "PBEsol": 1.4, "RPBE": 1.26, "optB86b-vdW": 1.36}}, "binding energy of the lowest pair, eV": {"r²SCAN": 0.24, "PBEsol": 0.23, "RPBE": 0.21, "optB86b-vdW": 0.21}, "activation energy at a fixed concentration of vacancies, eV": {"r²SCAN": 1.06, "PBEsol": 1.08, "RPBE": 0.9, "optB86b-vdW": 1.01}, "the path's highest hop that moves the guest": {"in which": "the guest moves 2.48 Å", "its top over the lowest pair, eV": {"r²SCAN": 1.25, "PBEsol": 1.29, "RPBE": 1.09, "optB86b-vdW": 1.21}}, "directions": "That barrier is for travel along [0 1 0] or any equivalent. A vacancy that goes further than 4.6 Å from the guest wasn't tried, and might open more directions at that barrier.", "migration barrier within the (0 0 1) plane or any equivalent (an upper bound), eV": {"r²SCAN": 1.45, "PBEsol": 1.46, "RPBE": 1.28, "optB86b-vdW": 1.36}, "migration barrier in all three dimensions (an upper bound), eV": {"r²SCAN": 1.65, "PBEsol": 1.6, "RPBE": 1.48, "optB86b-vdW": 1.55}, "agreement": "r²SCAN, PBEsol, RPBE and optB86b-vdW put the migration barrier from 1.10 to 1.31 eV, a spread of 16% of r²SCAN's value."}, "rates": {"about": "Each is log₁₀ of a rate in s⁻¹, as ν exp(−E/kT) with that functional's energy. ν is 3.3 THz, the frequency in a sine-shaped well of the limiting hop's r²SCAN height, length and mass. That leaves out the entropy and the number of equivalent hops, which can add two or more decades, and an error of 0.1 eV is 0.75 decades at 400 °C.", "one pair's passages over the highest saddle": {"100 °C": {"r²SCAN": -5.0, "PBEsol": -5.2, "RPBE": -2.4, "optB86b-vdW": -3.9}, "400 °C": {"r²SCAN": 2.8, "PBEsol": 2.7, "RPBE": 4.3, "optB86b-vdW": 3.4}, "800 °C": {"r²SCAN": 6.4, "PBEsol": 6.4, "RPBE": 7.3, "optB86b-vdW": 6.8}}}, "the lowest form, in r²SCAN": {"form": "The guest is on a site of Ni, 0.12 Å from its centre. Empty site: Ni (4.0 Å from the guest).", "guest's nearest atoms' distances, Å": {"Si": [2.51, 2.53, 2.59, 2.61, 2.74], "Ni": [2.58, 2.61, 2.63, 2.64, 2.65, 2.65, 2.67, 2.78, 3.2]}, "guest's Bader charge, e": -0.1, "guest's Bader volume, Å³": 13.9, "guest's moment, μB": 0.0, "relaxation volume, Å³": 2.8, "atoms around the guest (x y z from it, Å)": "Si -1.37 2.02 -0.57; Si 1.03 0.08 -2.31; Ni 1.61 -1.77 -0.97; Si -1.73 -1.81 -0.63; Si 1.28 -1.82 1.36; Ni -2.52 0.10 0.69; Ni 1.52 1.93 -0.95; Ni -1.94 0.14 -1.78; Ni 2.54 0.08 0.73; Ni 0.69 0.08 2.55; Ni -1.08 -1.78 1.67; Si 1.31 1.97 1.37; Ni -1.01 1.95 1.70; Ni -0.41 -1.71 -2.68; Si -1.59 0.08 2.93; Ni -0.39 1.91 -2.75; Ni 0.00 -3.48 0.01"}, "the highest saddle, in r²SCAN": {"on a hop in which": "an atom of Ni moves 2.45 Å", "that atom's nearest atoms' distances, Å": {"Si": [2.18, 2.22, 2.28], "Ni": [2.51, 2.67, 2.74], "Ag": [2.71]}, "guest's nearest atoms' distances, Å": {"Si": [2.44, 2.46, 2.49, 2.5, 2.89], "Ni": [2.59, 2.6, 2.63, 2.64, 2.64, 2.66, 2.71, 2.72]}, "guest's Bader charge, e": -0.29, "guest's Bader volume, Å³": 14.4, "guest's moment, μB": 0.0, "relaxation volume, Å³": 6.7, "atoms around the guest (x y z from it, Å)": "Si 0.50 -0.11 2.38; Si 0.73 1.91 -1.36; Si -2.48 -0.08 0.25; Si 0.74 -1.95 -1.37; Ni -1.60 1.83 -0.89; Ni 1.55 1.85 0.98; Ni 1.56 -1.89 0.95; Ni -0.50 -0.05 -2.59; Ni -1.60 -1.91 -0.90; Ni -0.98 -1.83 1.67; Ni -1.50 0.83 2.10; Ni 1.95 -0.03 -1.90; Si 2.87 -0.03 0.33"}, "path": {"about": "Energies here are r²SCAN's with the quicker settings, over form A, which is the lowest with the final ones. These hops can be repeated without end, and each round advances the guest by 3.7 Å along [0 1 0] on average.", "forms": {"A": {"energy, eV": 0.0, "form": "The guest is on a site of Ni, 0.12 Å from its centre. Empty site: Ni (4.0 Å from the guest)."}, "B": {"energy, eV": 0.06, "form": "The guest is on a site of Ni, 0.11 Å from its centre. Empty site: Ni (2.4 Å from the guest)."}, "C": {"energy, eV": 0.26, "form": "The guest is on a site of Ni, 0.09 Å from its centre. Empty site: Ni (2.6 Å from the guest)."}, "D": {"energy, eV": 0.47, "form": "The guest is on a site of Ni, 0.14 Å from its centre. Empty site: Ni (2.6 Å from the guest)."}, "E": {"energy, eV": 0.58, "form": "The guest is on a site of Ni, 0.08 Å from its centre. Empty site: Ni (3.6 Å from the guest)."}}, "hops": [{"from": "B", "to": "C", "in which": "an atom of Ni moves 2.59 Å", "top, eV": 1.2}, {"from": "C", "to": "D", "in which": "the guest moves 2.48 Å", "top, eV": 1.25}, {"from": "D", "to": "E", "in which": "an atom of Ni moves 2.45 Å", "top, eV": 1.29}, {"from": "E", "to": "D", "in which": "an atom of Ni moves 2.45 Å", "top, eV": 1.29}, {"from": "D", "to": "C", "in which": "the guest moves 2.48 Å", "top, eV": 1.25}, {"from": "C", "to": "B", "in which": "an atom of Ni moves 2.59 Å", "top, eV": 1.2}]}, "run_times": ["r²SCAN relaxation of the perfect supercell, in our DFT code (96 atoms): 31 s on 16 vCPUs (AMD EPYC).", "r²SCAN single points at the full cutoff, on the fine mesh with a search for lower electronic states, and on the coarse mesh, in our DFT code, 15 runs (95 to 96 atoms): 29 to 39 s each on one H100.", "single points in PBEsol, RPBE, optB86b-vdW, in our DFT code, 4 runs (95 to 96 atoms): 11 to 61 s each on one H100.", "relaxations of a reference crystal or molecule in each functional, in our DFT code, 8 runs (1 to 12 atoms): 6 to 52 s each on 8 vCPUs (AMD EPYC).", "a search for forms and paths with the learned potential PET-OMat-S 1.0, which only proposes structures (95 atoms): 306 s on 8 vCPUs (Intel Xeon).", "a stretch of the search for the lowest path, which is many r²SCAN relaxations and elastic bands, in our DFT code (95 atoms): 287 s on one H100.", "a search for single sites' forms with the learned potential PET-OMat-S 1.0, which only proposes structures, 2 runs (95 to 96 atoms): 68 to 501 s each on 4 vCPUs (AMD EPYC, Intel Xeon).", "r²SCAN relaxations of one site, in our DFT code, 2 runs (95 to 96 atoms): 87 to 171 s each on 8 vCPUs (AMD EPYC, AMD EPYC 9755)."]}